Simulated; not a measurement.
{"formula": "ScCoNi2Ga4", "space_group": "R-3m", "property": "Bader charges", "method": {"name": "r²SCAN, with Bader's analysis of the density", "program": "our DFT code", "known_error": "In our tests on over 100 crystals, our DFT code's and VASP's mean charges of an element differed by 0.01 e in the median, and by about 0.3 e at most, in perchlorates, where our DFT code's match a calculation with all the electrons."}, "notes": ["Sites are numbered by element in the order of the structure's list, and are given only where an element's atoms differ by 0.05 e or more.", "A Bader charge is not an oxidation state: in a salt it's usually smaller, and in an alloy it also counts how the atoms share the space.", "Our own script averages the atoms' charges, and gives any maximum of the density on a bond between two like atoms of a non-metal or metalloid to those atoms.", "Electrons between the atoms, as in an electride, count as an atom's unless the density has a maximum there.", "The remaining notes are on the crystal's structure and ground state.", "r²SCAN puts the magnetic metals Cr, Fe and Co too low in energy beside many of their compounds, so one that has been made can seem unstable, most of all where that element is among its competing phases.", "r²SCAN can give a metal moments that are too large, or that the real one lacks, and can choose the wrong order."], "caution": "The crystal's structure or ground state is in some doubt; see the notes after the results.", "structure": {"cell": {"a": 4.009, "c": 24.402}, "sites": [["Sc", "3a", 0, 0, 0], ["Co", "3b", 0, 0, 0.5], ["Ni", "6c", 0, 0, 0.2367], ["Ga", "6c", 0, 0, 0.1308], ["Ga", "6c", 0, 0, 0.399]], "relaxed_in": "r²SCAN", "starting_structure": "a calculated one from the Alexandria database"}, "values": {"mean_charges_e": {"Sc": 1.54, "Co": -0.23, "Ni": -0.52, "Ga": -0.07}, "charges_of_unlike_sites_e": {"Ga1": 0.26, "Ga2": -0.39}, "mean_basin_volumes_Å3": {"Sc": 12.1, "Co": 11.8, "Ni": 14.1, "Ga": 15.3}}, "ground_state": {"method": "r²SCAN", "program": "our DFT code", "energy_above_hull_meV_per_atom": 104, "magnetic_order": "ferromagnetic", "kind_of_order_is_decided_in_this_method": false}, "notes_on_the_results": {"notes": ["The remaining notes are on the crystal's structure and ground state.", "The magnetic order is undecided, since the lowest states are too close to rank with confidence."]}, "run_times": {"this_property": ["Our DFT code, r²SCAN single point with Bader charges (8 atoms, 1,024 k-points, spin-polarised): 36 s on 16 vCPUs (Intel Xeon)."]}}